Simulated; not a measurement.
{"formula": "Ni2Ir", "space_group": "P-3m1", "property": "electric field gradients and quadrupole couplings", "method": {"name": "r²SCAN", "program": "our DFT code", "known_error": "These runs use our DFT code's usual PAW data, as the ground state did."}, "notes": ["The gradients are for atoms at rest. Vzz is the tensor's principal value of largest size. A coupling is the size of eQVzz/h, for the isotope's tabulated quadrupole moment Q (Stone, IAEA, INDC(NDS)-0833, 2021).", "Spin–orbit coupling is left out, which can move the gradients at and beside Ir. In our tests it moved some heavy elements' by next to nothing, and Bi's in Bi₂Se₃ by over half.", "The gradients are those of the magnetic state, whose order, uneven filling of the orbitals or slight distortion can give a site a gradient or an asymmetry that the structure's symmetry forbids. Where it makes a site's atoms differ, the largest is given. An NQR line leaves out the hyperfine field of that order, which would split it.", "The remaining notes are on the crystal's structure and ground state.", "r²SCAN can give a metal moments that are too large, or that the real one lacks, and can choose the wrong order."], "caution": "Some of these results are doubtful; see the notes after them.", "values": {"sites": {"Ni": {"Vzz_1e21_V_per_m2": 1.06, "asymmetry": 0.0, "isotope": "61Ni", "quadrupole_coupling_size_MHz": 4.15, "highest_NQR_line_MHz": 2.08}, "Ir": {"Vzz_1e21_V_per_m2": 7.79, "asymmetry": 0.0, "Vzz_axis": "along c", "isotope": "191Ir", "quadrupole_coupling_size_MHz": 154, "highest_NQR_line_MHz": 76.9}}}, "structure": {"cell": {"a": 2.615, "c": 6.168}, "sites": [["Ni", "2d", "1/3", "2/3", 0.342], ["Ir", "1a", 0, 0, 0]], "relaxed_in": "r²SCAN", "starting_structure": "a calculated one from the Alexandria database"}, "ground_state": {"method": "r²SCAN", "program": "our DFT code", "energy_above_hull_meV_per_atom": 65, "magnetic_order": "ferromagnetic"}, "notes_on_the_results": {"notes": ["At Ir, a coarser mesh of k-points changes the gradient by 6%.", "By Löwdin's projections in our DFT code, Ir's d orbitals hold 7.98 electrons, and dxy + dx²−y² − (dxz + dyz)/2 − dz² is −0.23, with z along the axis of Vzz. These counts move charge from anions to cations, so they compare only between sites with like neighbours, and to about 0.03 electron. A positive imbalance makes Vzz more positive, but uneven p orbitals, which aren't counted, often outweigh it.", "The gradient at Ir is less sure than the known error says.", "The gradient at Ni is less sure than the known error says. In our repeats of gradients over 0.3 × 10²¹ V/m² that passed our other checks, our DFT code's and VASP's sizes differed by over a quarter at 17 of 48 sites of Ni, against 4% of the sites of most other elements.", "At Ni, a coarser mesh of k-points may change the gradient by up to a quarter, or by 0.04 × 10²¹ V/m² where it is small.", "The remaining notes are on the crystal's structure and ground state.", "Another structure of this formula, one from Alexandria in space group Cmcm, lies 19 meV per atom below the crystal."]}, "run_times": {"this_property": ["Our DFT code, r²SCAN single point with electric field gradients (3 atoms, 30,375 k-points, spin-polarised): 2.8 min on 16 vCPUs (Intel Xeon).", "Our DFT code, r²SCAN single point with electric field gradients on a coarser k-mesh as a check (3 atoms, 11,979 k-points, spin-polarised): 3.9 min on 4 vCPUs (Intel Xeon).", "Our DFT code, r²SCAN single point (3 atoms, 7,056 k-points, spin-polarised): 4.0 min on 4 vCPUs (Intel Xeon).", "Together these used 76 vCPU-minutes."]}}